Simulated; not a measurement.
{"formula": "HfTaC2", "space_group": "R-3m", "property": "optical response and colour of a metal", "method": {"name": "r²SCAN", "program": "dft", "known_error": "In our tests on 21 metals, its reflectance near 633 nm missed the measured one by 4 percentage points in the median, but by 19 to 28 in copper, TiN and AuAl₂, and in an earlier test by 38 in VN."}, "notes": ["The spectrum is that of independent particles, without local fields or spin–orbit coupling. The free electrons' damping isn't calculated, but taken as 0.1 eV. The transitions between bands are smeared by 0.1 eV, and their lifetimes, which would smooth peaks and dips, are left out.", "A reflectance is a flat surface's at normal incidence, and the colour is that of its mirror reflection in daylight. They and ε are means over polarisations. The film is free-standing and has that mean ε, and the sunlight is AM1.5G. The sphere is far smaller than the wavelength, and a value for a range is a mean over photon energy. The dip is the lowest clear local minimum from 390 to 750 nm, and its place is only rough.", "The lowest plasmon is taken as the first energy at which ε₁ rises through zero with an ε₂ under 2, or under 5 if that zero is sharp. The strongest peak of energy loss can lie far higher. Over 8 eV ε₁ often grazes zero, so the plasmon can be many eV wide, and another zero could have counted. Its energy hasn't been tested against measurement."], "values": {"unscreened_plasma_energy_of_free_electrons_eV": 6.44, "least_unscreened_plasma_energy_over_polarisations_eV": 6.35, "polarisation_of_plasmon_and_onset": "none, as they are those of the mean ε", "lowest_plasmon_eV": 22.5, "interband_onset_eV": null, "reflectance_percent": {"450 nm": 30, "550 nm": 24, "633 nm": 32, "650 nm": 36}, "permittivity_at_633_nm": {"ε1": -0.19, "ε2": 5.1}, "dip_in_reflectance": {"wavelength_nm": 550, "reflectance_percent": 24}, "interband_ε2": {"0.5 eV": 47, "0.75 eV": 14, "1 eV": 8.7, "1.25 eV": 6.7, "1.5 eV": 5.3, "2 eV": 4.5, "3 eV": 8.3, "5 eV": 11}, "plasmonic_quality_−ε1/ε2_at_633_nm": 0.04, "colour_CIELAB": {"L*": 58, "a*": 9, "b*": -6, "C*": 11}, "sunlight_absorbed_by_an_opaque_piece_percent": 44, "daylight_through_a_10_nm_film_percent": 59, "width_of_hyperbolic_range_eV": 0.0, "absorption_of_a_small_sphere_in_water_um2_per_um3": {"400 to 700 nm": 17, "700 to 1350 nm": 11}, "mean_interband_ε2_from_800_to_2500_nm": 12}, "structure": {"cell": {"a": 3.209, "c": 15.779}, "sites": [["Hf", "3a", 0, 0, 0], ["Ta", "3b", 0, 0, 0.5], ["C", "6c", 0, 0, 0.2468]], "relaxed_in": "r²SCAN", "starting_structure": "a calculated one from the Materials Project"}, "ground_state": {"method": "r²SCAN", "program": "dft", "energy_above_hull_meV_per_atom": 0, "magnetic_order": "none"}, "notes_on_the_results": {"notes": ["The free electrons' plasma energy is 6.44 eV (6.4 across c and 6.6 along c). The mean ε₁ first rises through zero at 1.97 eV, but with an ε₂ of 5.1 that is too damped to count as a plasmon. The lowest zero that is sharp, or has little loss, is the plasmon at 22.50 eV.", "Up to 8 eV, the mean ε₂ of the transitions between bands has local peaks of 54 at 0.4 eV, 12 at 3.4 eV and 15 at 5.3 eV. It is already over 1 at 0.3 eV, the lowest energy that is looked at, so no onset is given. A clear window, in which it stays under 1 just above the plasmon, is looked for only where the plasmon lies under 5 eV.", "Between 0.5 and 5 eV, a small sphere of it in water absorbs with its most prominent peak at 1.79 eV, where its cross-section for each volume is 35 μm² per μm³ and ε is −2.7 + 5.2i for the polarisation that absorbs most. The sphere's plasmon needs ε₁ near −3.5 and a small ε₂.", "From 6.73 eV to 7.33 eV, ε₁ is negative for one polarisation and positive for another, and that is the widest of several such stretches. But to count as hyperbolic it has to be larger in size than ε₂ in both, and no such range is 0.05 eV wide. Within that stretch it comes nearest at 7.12 eV, where ε is 0.62 + 8.4i across c and −0.22 + 8.0i along c."]}, "run_times": {"this_property": ["r²SCAN single point with independent-particle optics (4 atoms, 1,372 k-points, 26 empty bands): 11 min on 4 vCPUs (AMD EPYC)."]}}